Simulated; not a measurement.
{"formula": "Sn2O(CN2)", "space_group": "Pccn", "property": "point defect", "of": {"defect": "interstitial Sn"}, "method": {"name": "HSE06 supercell at one k-point, with the atoms held where r²SCAN left them after a search in PBEsol, and corrected for its size", "program": "VASP 6.6.1, with our DFT code for the band gap and the permittivities, and pydefect 0.10.1 for the correction"}, "notes": ["Charges from +4 to −2 were calculated, in a supercell of 96 atoms whose images lie 11.1 Å apart. There, at one mean-value k-point, away from Γ, VASP relaxed 27 defect structures with PBEsol, and then, with r²SCAN, the best at each charge that the defect held. A relaxation stops, often at its first step in the second functional, once it is predicted to gain under 4 meV more in the first or 8 meV in the second, and that gain is counted. One that runs out of steps may have up to 50 meV left. The size correction (after Kumagai and Oba) uses a static permittivity of 12 to 69 by axis.", "VASP then ran HSE06 on seven of the defect's structures and on the perfect cell, with the atoms held. Those are the states that were stable in r²SCAN or might become so, and the hybrid hasn't tested any other charge. The valence-band top is the perfect cell's highest level, moved by r²SCAN's step from its k-point to the true top, and the gap of 2.0 eV is HSE06's by our DFT code. These values leave out spin–orbit coupling, which hardly changes the ground state's gap.", "Only its likeliest places were calculated, so a lower one may have been missed. Only the nearest neighbours are listed, so longer bonds may be left out.", "The remaining notes are on the crystal's structure and ground state.", "The gap in r²SCAN is typically 20 to 30% too narrow, by our tests."], "structure": {"cell": {"a": 5.46, "b": 13.506, "c": 5.561}, "sites": [["Sn", "8e", 0.0476, 0.1505, 0.4651], ["C", "4a", 0, 0, 0], ["O", "4c", 0.25, 0.25, 0.2504], ["N", "8e", 0.1231, 0.0665, 0.0874]], "relaxed_in": "r²SCAN", "starting_structure": "a calculated one from the Materials Cloud three-dimensional crystals database, as copied in the data set Massive Atomic Diversity"}, "values": {"host_band_gap_eV": 2.0, "stable_charges": [2, 0, -2], "transition_levels": [{"charges": "+2/0", "above_valence_band_eV": 0.62, "below_conduction_band_eV": 1.38}, {"charges": "0/-2", "above_valence_band_eV": 1.69, "below_conduction_band_eV": 0.31}]}, "ground_state": {"method": "r²SCAN", "program": "our DFT code", "energy_above_hull_meV_per_atom": 78, "magnetic_order": "none"}, "notes_on_the_results": {"notes": ["As the Fermi level rises through the gap, the defect's charge goes from +2 to 0, then −2. (+2/0) lies 0.62 eV above the valence-band top and 1.38 eV below the conduction-band bottom. It takes more than one electron at once (negative U), and there the charge +1 lies 0.14 eV higher. (0/−2) lies 1.69 eV above the valence-band top and 0.31 eV below the conduction-band bottom. It takes more than one electron at once (negative U), and there the charge −1 lies 0.18 eV higher.", "Counting from the valence-band top, the study from r²SCAN's energies, in the same gap, has (+2/0) at 0.59 eV; (0/−2) at 1.64 eV.", "At a charge of +2, it has 1 N at 2.33 Å and 1 O at 2.36 Å. At a charge of 0, it has 4 N at 2.42 to 2.50 Å, 2 Sn at 2.88 Å and 2 C at 2.92 Å, and 2 Sn atoms have moved 1.1 Å away from it. At a charge of −2, it has 4 N at 2.36 to 2.57 Å, and 2 Sn atoms have moved 1.0 to 1.3 Å away from it."], "on_the_method": {"known_error": "This sort of defect wasn't checked systematically, but donors' levels deeper than 0.1 eV were 0.3 eV from measured ones on average, and anion vacancies' 0.5 eV."}}, "run_times": {"this_property": ["Our DFT code, r²SCAN single point (24 atoms, 24 k-points): 17 s on 4 vCPUs (AMD EPYC).", "Our DFT code, HSE06 single point with band energies (24 atoms, 24 k-points, bands at 3 k-points): 3.6 min on 16 vCPUs (AMD EPYC).", "Our DFT code, r²SCAN single point with band energies (24 atoms, 64 k-points, bands at 4 k-points): 27 s on 4 vCPUs (AMD EPYC).", "Our DFT code, r²SCAN DFPT Γ-point phonons, permittivity and Born charges with their ground state (24 atoms, 40 k-points, further k-points of its own for the field's response): 1.8 min on 16 vCPUs (AMD EPYC).", "Our DFT code, r²SCAN DFPT Γ-point phonons with their ground state (24 atoms, 168 k-points): 3.5 min on 16 vCPUs (AMD EPYC).", "pydefect, finite-size charge corrections, 42 runs: 2 to 7 s each on 4 vCPUs, summing to 2.1 min.", "Its runs, timed or not, include those on the perfect crystal, and the semilocal search for the defect's structures."]}}